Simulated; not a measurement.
{"formula": "LiTiCoSi", "space_group": "F-43m", "property": "orbital make-up of the electronic states", "method": {"name": "r²SCAN, with Löwdin's projections of the states", "program": "our DFT code", "known_error": "In our tests on 61 crystals, our DFT code and VASP agreed within 0.05 eV on a centre and 1 point on a share nine times in ten, but another choice of orbitals often changes a share by 10 to 60% of itself, and typically moves a centre by 0.1 eV, or by 0.3 for an early metal's d and 0.7 for a metal's p."}, "notes": ["Our DFT code projects the states on free atoms' orbitals, made orthogonal by Löwdin's method, and our own script averages over energy, so counts and shares are approximate.", "A shell's centre is the mean energy of the middle 80% of its filled states, over all its element's atoms, and its marks are the means around their 10% and 90% points. Its count includes its share of the bonds, so a formally empty shell has one too.", "Energies are from the valence-band top, and states are counted down to −12 eV, or −17 for Ti 3d and Si 3p. A shell may have gaps between its marks, so its centre is a mean and needn't be a level. Weight in a distant band can pull a mark far out, and the centre too.", "The shares of the highest filled and the lowest empty state are means over any states that are degenerate with them. Those within 0.3 eV can differ, since a flatter band nearby can outweigh that state.", "The rest of the states lies in shells that aren't named, such as most elements' outer s, or in no orbital, as between the atoms. Most metals' empty p shells aren't projected on, so their neighbours' counts and shares take in part of that weight.", "The remaining notes are on the crystal's structure and ground state.", "In an intermetallic compound, boride, carbide or silicide of a transition metal, the gap in r²SCAN can be too wide as well as too narrow."], "structure": {"cell": {"a": 5.701}, "sites": [["Li", "4a", 0, 0, 0], ["Ti", "4c", 0.25, 0.25, 0.25], ["Co", "4b", 0.5, 0.5, 0.5], ["Si", "4d", 0.75, 0.75, 0.75]], "relaxed_in": "r²SCAN", "starting_structure": "a calculated one from the Open Quantum Materials Database"}, "values": {"filled_shells": {"Ti 3d": {"electrons_per_atom": 3.1, "centre_eV": -1.58, "lower_mark_eV": -4.5, "upper_mark_eV": -0.3}, "Co 3d": {"electrons_per_atom": 8.0, "centre_eV": -1.55, "lower_mark_eV": -3.2, "upper_mark_eV": -0.6}, "Si 3p": {"electrons_per_atom": 3.5, "centre_eV": -3.1, "lower_mark_eV": -4.8, "upper_mark_eV": -0.6}}, "shares_within_0.3_eV_of_the_valence_band_top_percent": {"Co 3d": 39, "Ti 3d": 37, "Si 3p": 17, "the rest": 8}, "shares_within_0.3_eV_of_the_conduction_band_bottom_percent": {"Ti 3d": 52, "Co 3d": 35, "Si 3p": 9, "the rest": 5}, "shares_of_the_highest_filled_state_percent": {"Co 3d": 52, "Ti 3d": 26, "Si 3p": 14, "the rest": 8}, "shares_of_the_lowest_empty_state_percent": {"Ti 3d": 67, "Co 3d": 25, "Si 3p": 4, "the rest": 4}}, "ground_state": {"method": "r²SCAN", "program": "our DFT code", "energy_above_hull_meV_per_atom": 0, "magnetic_order": "none"}, "run_times": {"this_property": ["Our DFT code, r²SCAN single point with density of states (4 atoms, 8×8×8 k-mesh, 17×17×17 k-mesh for the density of states): 7 s on 4 vCPUs (AMD EPYC)."]}}